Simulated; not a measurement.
{"formula": "Sr5(BO3)3Cl", "space_group": "C222_1", "property": "second-order optical susceptibility", "method": {"name": "r²SCAN perturbation theory to third order, for the electrons at low frequency with the ions held", "program": "The DFT code, with our own scripts for the figures over directions", "known_error": "In our tests on 17 crystals with gaps over 1.5 eV in r²SCAN, a main entry was typically 15% from the one measured with infrared light and at worst 3 times it, in NaNO₂, and small entries were far rougher."}, "notes": ["The response has local fields but no excitons, and keeps r²SCAN's own gap, which is about 4.6 eV on its k-mesh, though a mesh can miss the band edges.", "d is half of χ⁽²⁾, in Voigt's notation with x, y and z along a, b and c. Symmetry, and Kleinman's at low frequency, gives the entries that aren't listed, and all change sign in the inverted crystal.", "A powder's d is Kurtz and Perry's root mean square over orientations, which ignores phase matching. The largest d is a size, without its sign.", "Miller's ratio is the powder's d over the cube of the mean linear susceptibility.", "The remaining notes are on the crystal's structure and ground state.", "The gap in r²SCAN is typically 20 to 30% too narrow, by our tests."], "values": {"powder_d_pm_per_V": 0.46, "largest_d_with_pump_and_harmonic_polarised_alike_pm_per_V": 0.62, "light_polarised_for_that_d": "at θ = 55° from z and φ = 45° from x", "d_pm_per_V": {"d14": -0.54}, "refractive_indices_for_light_polarised": {"along a": 1.725, "along b": 1.708, "along c": 1.702}, "miller_ratio_pm_per_V": 0.063}, "structure": {"cell": {"a": 10.015, "b": 14.205, "c": 7.429}, "sites": [["Sr", "4a", 0.2391, 0, 0], ["Sr", "4b", 0, 0.3655, 0.25], ["Sr", "4b", 0, 0.6378, 0.25], ["Sr", "8c", 0.1333, 0.1284, 0.5633], ["B", "4a", 0.6298, 0, 0], ["B", "8c", 0.1971, 0.212, 0.971], ["O", "4a", 0.4909, 0, 0], ["O", "8c", 0.1178, 0.1471, 0.8852], ["O", "8c", 0.1459, 0.2994, 0.0135], ["O", "8c", 0.1703, 0.3097, 0.5105], ["O", "8c", 0.1957, 0.4997, 0.1624], ["Cl", "4b", 0, 0.0528, 0.25]], "relaxed_in": "r²SCAN", "starting_structure": "a measured one from the Crystallography Open Database"}, "ground_state": {"method": "r²SCAN", "program": "dft", "energy_above_hull_meV_per_atom": 0, "magnetic_order": "none"}, "run_times": {"this_property": ["r²SCAN DFPT Raman tensors and χ⁽²⁾ with their ground state (36 atoms, 12 k-points, 3×3×3 k-mesh for the density and further k-points of its own for the field's response): 2.5 min on 16 vCPUs (AMD EPYC)."]}}